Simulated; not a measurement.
{"formula": "Au2HfAl", "space_group": "Fm-3m", "property": "relaxed structure and formation energy", "method": {"name": "r²SCAN", "program": "our DFT code", "known_error": "On alloys and other crystals with few anions or none in our tests, it missed measured formation enthalpies by 0.05 eV per atom and volumes by 1.5% on average."}, "notes": ["A learned potential took the relaxation's first steps, and DFT finished it. No distortion of lower symmetry was looked for, except any that an order of spins or orbitals brings, so the crystal may be unstable against one.", "The values with spin–orbit coupling rest on a further run, with no atom moved. All the others leave it out. In our tests on six compounds, our DFT code and VASP differed by 0.01 eV per atom on average in the coupling's effect on the formation energy.", "The hull is built from a list of measured and predicted phases of these elements, in the same method. Most of those were relaxed by a learned potential and then loosely by DFT, which in a few left the potential's cell as it was.", "In our tests the cohesive energies of 22 transition metals missed by 0.4 eV per atom on average, and a compound carries its elements' errors in proportion.", "The states at the Fermi level are averaged over about 0.1 eV.", "The formation energy is relative to fcc Au, hcp Hf and fcc Al.", "Our list of phases has no other structure of this formula, so none was compared."], "values": {"formation_energy_eV_per_atom": -0.524, "energy_above_hull_meV_per_atom": 49, "cohesive_energy_eV_per_atom": 4.72, "band_gap_eV": 0.0, "states_at_fermi_level_per_eV_per_atom": 0.26, "unenhanced_sommerfeld_coefficient_mJ_per_K2_per_mol_of_atoms": 0.61, "density_g_per_cm3": 14.02, "volume_Å3_per_atom": 17.75, "magnetic_order": "none", "formation_energy_with_spin_orbit_eV_per_atom": -0.551, "band_gap_with_spin_orbit_eV": 0.0, "states_at_fermi_level_with_spin_orbit_per_eV_per_atom": 0.27, "dimensions_of_bonding": 3, "is_polar": false, "nearest_neighbours_Å": {"Au–Al": 2.85, "Au–Hf": 2.85}, "neighbours": {"Au": "4 Al at 2.85 Å, 4 Hf at 2.85 Å and 6 Au at 3.29 Å", "Hf": "8 Au at 2.85 Å and 6 Al at 3.29 Å", "Al": "8 Au at 2.85 Å and 6 Hf at 3.29 Å"}, "lowest_mixture_of_other_formulas": [{"formula": "HfAu2", "space_group": "I4/mmm", "share_of_atoms": 0.5, "formation_energy_eV_per_atom": -0.596, "structure_is_from": "the Materials Project"}, {"formula": "AuAl2", "space_group": "Fm-3m", "share_of_atoms": 0.25, "formation_energy_eV_per_atom": -0.483, "structure_is_from": "the Materials Project"}, {"formula": "HfAuAl", "space_group": "P6_3mc", "share_of_atoms": 0.25, "formation_energy_eV_per_atom": -0.62, "structure_is_from": "our own calculations"}], "energy_above_that_mixture_meV_per_atom": 49}, "structure": {"cell": {"a": 6.573}, "sites": [["Au", "8c", 0.25, 0.25, 0.25], ["Hf", "4a", 0, 0, 0], ["Al", "4b", 0.5, 0.5, 0.5]], "relaxed_in": "r²SCAN", "before_relaxation": {"source": "a calculated one from the Materials Project", "space_group": "Fm-3m", "cell": {"a": 6.624}, "sites": [["Au", "8c", 0.25, 0.25, 0.25], ["Hf", "4a", 0, 0, 0], ["Al", "4b", 0.5, 0.5, 0.5]]}}, "notes_on_the_results": {"notes": ["The relaxed crystal is itself among the listed phases, one from the Materials Project, and the Materials Project or the COD lists a sample in its space group.", "No lower state came from starting with parallel spins."]}, "run_times": {"relaxation_and_ground_state": ["Our DFT code, r²SCAN single point, 4 runs (4 atoms): from 1 s (432 k-points, light settings) to 8 s (432 k-points, spin-polarised, light settings) on 4 vCPUs, summing to 15 s.", "Our DFT code, r²SCAN relaxation, 2 runs (4 atoms, 4 steps): 10 s (8×8×8 k-mesh) and 30 s (14×14×14 k-mesh) on 4 vCPUs (Intel Xeon).", "Our DFT code, r²SCAN single point with band energies (4 atoms, 9×9×9 k-mesh, bands at 108 k-points): 3 s on 4 vCPUs (AMD EPYC).", "Our DFT code, r²SCAN single point with density of states (4 atoms, 2,000 k-points): 4 s on 4 vCPUs (AMD EPYC).", "Our DFT code, r²SCAN+SOC single point with density of states (4 atoms, 2,000 k-points): 13 s on 16 vCPUs (AMD EPYC).", "Together these used 7.6 vCPU-minutes."]}}